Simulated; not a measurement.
{"formula": "NaGa2Br3", "space_group": "I4/mmm", "property": "band gap", "method": {"name": "HSE06, without phonons or spin–orbit coupling, but for the values that name the coupling", "program": "dft", "known_error": "In our tests on 31 oxides and halides of Zn, Cd, Ga, In, Ge, Sn or Sb, HSE06's gap was nearly always narrower than the measured one, by 0.55 eV on average."}, "notes": ["Coordinates of k are in the reciprocal axes of the conventional cell."], "structure": {"cell": {"a": 4.32, "c": 18.42}, "sites": [["Na", "2a", 0, 0, 0], ["Ga", "4e", 0, 0, 0.3361], ["Br", "2b", 0, 0, 0.5], ["Br", "4e", 0, 0, 0.1559]], "relaxed_in": "r²SCAN+rVV10", "starting_structure": "a calculated one from the Alexandria database"}, "values": {"band_gap_eV": 2.38, "gap_type": "direct", "valence_top_at": "zone-boundary point k = (0.5, 0, 0.5)", "conduction_bottom_at": "zone-boundary point k = (0.5, 0, 0.5)", "least_direct_gap_eV": 2.38, "band_gap_with_spin_orbit_eV": 2.37}, "ground_state": {"method": "r²SCAN+rVV10", "program": "dft", "energy_above_hull_meV_per_atom": 147, "band_gap_eV": 1.97, "magnetic_order": "none"}, "notes_on_the_results": {"notes": ["The gap with spin–orbit coupling is HSE06's, less the 0.01 eV that the coupling takes from the gap in r²SCAN on this structure."]}, "run_times": {"this_property": ["HSE06 single point with band energies (6 atoms, 64 k-points, bands at 1 k-point): 8 s on 16 vCPUs (Intel Xeon).", "r²SCAN single point, 2 runs (6 atoms): 8 s (64 k-points) and 10 s (243 k-points) on 4 vCPUs (Intel Xeon).", "r²SCAN single point with band energies, 3 runs (6 atoms, 64 k-points): from 7 s (bands at 11 k-points) to 16 s (bands at 55 k-points) on 4 vCPUs (Intel Xeon), summing to 31 s.", "r²SCAN+SOC single point with band energies (6 atoms, 64 k-points, with a search for the band edges over many further k-points): 9 s on 16 vCPUs (Intel Xeon).", "Together these used 7.8 vCPU-minutes.", "Of these, the runs added for a study of the band edges with spin–orbit coupling (methods run: r²SCAN, r²SCAN+SOC) used 5.7 vCPU-minutes.", "A calculation may also rest on runs that weren't added for it."]}}